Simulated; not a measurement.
{"formula": "LaAsO4", "space_group": "I4_1/a", "property": "Seebeck coefficient against doping and temperature", "of": {"carriers": "electrons"}, "method": {"name": "Boltzmann equation at a constant relaxation time, on r²SCAN's bands with spin–orbit coupling", "program": "The DFT code and BoltzTraP2 26.3.1"}, "notes": ["BoltzTraP2 interpolated the bands from 158 k-points that symmetry leaves distinct, and misses further points near the edges by about 1 meV.", "Each mass is that of one parabolic band with as many electrons and the same conductivity or Seebeck coefficient.", "The values without an axis are for grains of all orientations side by side.", "While one sign of carrier conducts, the coefficient depends on how the relaxation time changes with energy, and not on its length. The second set of values has scattering in proportion to the density of states, which in doped crystals missed measurements by more, nearly always falling short, and sometimes had the wrong sign.", "Doping only moves the Fermi level in the static crystal's bands, which is crude at 10²¹ per cm³. Phonon drag and polarons are left out, and whether the crystal can be so doped or so heated isn't calculated.", "The remaining notes are on the crystal's structure and ground state.", "A real form can lie above another if it is made at high pressure or temperature. DFT can also misrank two forms, as r²SCAN puts rutile above anatase, and hcp Co above bcc.", "The gap in r²SCAN is typically 20 to 30% too narrow, by our tests."], "caution": "Some of these results are doubtful; see the notes after them.", "structure": {"origin_choice": 2, "cell": {"a": 5.189, "c": 11.881}, "sites": [["La", "4a", 0, 0.25, 0.125], ["As", "4b", 0, 0.25, 0.625], ["O", "16f", 0.129, 0.0061, 0.7014]], "relaxed_in": "r²SCAN", "starting_structure": "a calculated one from the Materials Project"}, "values": {"net_doping_per_cm3": [1e+18, 1e+19, 1e+20, 1e+21], "seebeck_coefficient_microvolt_per_K": {"300 K": [-571, -381, -235, -124], "600 K": [-745, -547, -354, -174], "900 K": [-791, -593, -395, -200]}, "seebeck_coefficient_with_scattering_by_density_of_states_microvolt_per_K": {"300 K": [-424, -231, -62, -3], "600 K": [-585, -388, -196, -49], "900 K": [-671, -473, -277, -101]}, "seebeck_coefficient_by_axis_microvolt_per_K": {"a": {"300 K": [-588, -398, -251, -129], "600 K": [-753, -555, -361, -177], "900 K": [-794, -596, -398, -202]}, "c": {"300 K": [-533, -342, -193, -104], "600 K": [-716, -518, -327, -160], "900 K": [-778, -580, -383, -194]}}, "conductivity_over_relaxation_time_1e18_per_ohm_m_s": {"300 K": [0.024, 0.24, 2.0, 14], "600 K": [0.014, 0.14, 1.3, 11], "900 K": [0.0097, 0.096, 0.95, 8.5]}, "conductivity_over_relaxation_time_by_axis_1e18_per_ohm_m_s": {"a": {"300 K": [0.026, 0.25, 2.2, 17], "600 K": [0.016, 0.16, 1.6, 14], "900 K": [0.012, 0.12, 1.1, 10]}, "c": {"300 K": [0.022, 0.21, 1.6, 8.4], "600 K": [0.0091, 0.09, 0.86, 6.5], "900 K": [0.0058, 0.058, 0.57, 4.9]}}, "fermi_level_above_the_conduction_band_bottom_eV": {"300 K": [-0.09, -0.03, 0.04, 0.12], "600 K": [-0.29, -0.17, -0.05, 0.09], "900 K": [-0.52, -0.34, -0.16, 0.03]}, "conductivity_mass_in_electron_masses": {"300 K": [1.2, 1.2, 1.4, 2.0], "600 K": [2.1, 2.1, 2.1, 2.5], "900 K": [2.9, 2.9, 3.0, 3.3]}, "seebeck_mass_in_electron_masses": {"300 K": [1.8, 1.9, 2.8, 4.7], "600 K": [3.5, 3.5, 3.6, 3.8], "900 K": [3.3, 3.3, 3.3, 3.2]}, "highest_power_factor_over_relaxation_time_1e10_W_per_m_K2_s": {"300 K": 22, "600 K": 34, "900 K": 34}, "doping_at_that_power_factor_per_cm3": {"300 K": 9e+20, "600 K": 1e+21, "900 K": 1e+21}, "seebeck_coefficient_at_that_power_factor_microvolt_per_K": {"300 K": -131, "600 K": -177, "900 K": -200}, "gap_of_these_bands_eV": 4.94}, "ground_state": {"method": "r²SCAN", "program": "dft", "energy_above_hull_meV_per_atom": 8, "magnetic_order": "none"}, "notes_on_the_results": {"notes": ["The bands have a gap of 4.94 eV, against a gap of 4.95 eV without spin–orbit coupling. r²SCAN puts empty f bands too low and filled ones too high, so these results would be unreliable if the narrow f bands of La lay near a band edge, which this calculation doesn't tell.", "Within 0.3 eV of their bottom, the conduction bands have minima at Γ (one valley) and at a point near k = (0.14, 0.5, 0) (4 valleys, 0.09 eV higher). Here k is in the reciprocal axes of the conventional cell. Valleys with a barrier of under 15 meV between them count as one.", "The highest power factor is sought among the dopings of 10¹⁷ to 10²¹ per cm³ that give the coefficient the carriers' own sign, and leave the Fermi level within 0.5 eV of the gap. At 900 K it is still rising at one of those limits.", "The remaining notes are on the crystal's structure and ground state.", "The crystal lies 8 meV per atom above another structure of this formula, one from the Materials Project in space group P2_1/c."], "on_the_method": {"known_error": "In our only tests with gaps over 1 eV in r²SCAN, on three oxides and TiCoSb, whose gaps reach 2.2 eV, it fell short of all 14 measured coefficients, typically by a third."}}, "run_times": {"this_property": ["r²SCAN+SOC single point with band energies, 3 runs (12 atoms, 75 k-points): from 7 s (bands at 3 k-points) to 26 s (bands at 152 k-points) on 16 vCPUs (AMD EPYC), summing to 42 s.", "BoltzTraP2, band interpolation and Boltzmann transport (12 atoms, 21 bands, 158 irreducible k-points): 9 s on 4 vCPUs (Intel Xeon).", "BoltzTraP2, band interpolation and search for valleys (12 atoms, 21 bands, 158 irreducible k-points): 3 s on 4 vCPUs (Intel Xeon).", "Together these used 12 vCPU-minutes."]}}